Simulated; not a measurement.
{"formula": "Fe2CrTi3(PO4)6", "space_group": "P1", "property": "band gap", "method": {"name": "HSE06, without phonons or spin–orbit coupling", "program": "dft", "known_error": "In our tests on 44 magnetic insulators of 3d metals, HSE06 missed the measured gap, mostly an edge of absorption, by 0.7 eV on average, and was usually too wide."}, "notes": ["HSE06 can hold up moments and open a false gap in a compound that is really a metal, as many with one d electron or a mixed valence are.", "Coordinates of k are in the reciprocal axes of the conventional cell.", "The remaining notes are on the crystal's structure and ground state.", "r²SCAN+U can choose the wrong magnetic order, or give one to a crystal that really has none.", "With a U, an order of the d orbitals can distort a crystal far more than it really does."], "caution": "The crystal's structure or ground state is in some doubt; see the notes after the results.", "structure": {"cell": {"a": 8.428, "b": 8.503, "c": 8.503, "alpha": 60.65, "beta": 60.88, "gamma": 60.9}, "sites": [["Fe", "1a", 0, 0, 0], ["Fe", "1a", 0.4968, 0.4983, 0.4992], ["Cr", "1a", 0.639, 0.6397, 0.64], ["Ti", "1a", 0.1444, 0.1458, 0.1462], ["Ti", "1a", 0.3585, 0.3583, 0.3572], ["Ti", "1a", 0.8554, 0.8542, 0.8538], ["P", "1a", 0.0376, 0.4564, 0.7521], ["P", "1a", 0.2523, 0.9543, 0.5466], ["P", "1a", 0.4543, 0.7526, 0.0346], ["P", "1a", 0.5479, 0.2516, 0.9554], ["P", "1a", 0.7521, 0.0359, 0.4549], ["P", "1a", 0.9526, 0.5455, 0.2528], ["O", "1a", 0.0049, 0.3827, 0.1853], ["O", "1a", 0.0605, 0.2615, 0.9148], ["O", "1a", 0.0888, 0.9327, 0.7415], ["O", "1a", 0.1083, 0.5122, 0.316], ["O", "1a", 0.1838, 0.0055, 0.3839], ["O", "1a", 0.2344, 0.4503, 0.593], ["O", "1a", 0.2564, 0.9138, 0.0589], ["O", "1a", 0.3135, 0.1108, 0.5128], ["O", "1a", 0.3854, 0.1817, 0.0067], ["O", "1a", 0.4106, 0.7594, 0.5555], ["O", "1a", 0.4498, 0.5923, 0.2282], ["O", "1a", 0.4885, 0.6949, 0.8766], ["O", "1a", 0.5137, 0.3123, 0.1116], ["O", "1a", 0.5535, 0.4116, 0.7617], ["O", "1a", 0.5932, 0.2305, 0.4472], ["O", "1a", 0.6129, 0.8266, 0.9857], ["O", "1a", 0.6943, 0.8776, 0.4881], ["O", "1a", 0.7444, 0.0887, 0.935], ["O", "1a", 0.7559, 0.5526, 0.4115], ["O", "1a", 0.8243, 0.9867, 0.6143], ["O", "1a", 0.8804, 0.4901, 0.6915], ["O", "1a", 0.9142, 0.0617, 0.2588], ["O", "1a", 0.9334, 0.7391, 0.0884], ["O", "1a", 0.9881, 0.6153, 0.8235]], "relaxed_in": "r²SCAN+U (U = 2.5 eV on Fe, 1 eV on Cr and 1.4 eV on Ti)", "starting_structure": "a calculated one from the Materials Project"}, "values": {"band_gap_eV": 1.54, "gap_type": "direct", "valence_top_at": "zone-boundary point k = (0.5, 0.5, 0.5)", "conduction_bottom_at": "zone-boundary point k = (0.5, 0.5, 0.5)", "least_direct_gap_eV": 1.54, "sizes_of_the_largest_moments_within_atomic_spheres_μB": {"Fe": 3.56, "Cr": 2.42, "Ti": 0.67}}, "ground_state": {"method": "r²SCAN+U", "program": "dft", "energy_above_hull_meV_per_atom": 4, "band_gap_eV": 0.68, "magnetic_order": "ferrimagnetic", "kind_of_order_is_decided_in_this_method": false}, "notes_on_the_results": {"notes": ["Both edges belong to the minority spin.", "The valence bands are as high at the zone-boundary point k = (0.5, 0.5, 0), to within 0.01 eV.", "The remaining notes are on the crystal's structure and ground state.", "The crystal's structure is within 0.1 Å of space group R3.", "The crystal's relaxation began in space group R3 with 36 atoms in the primitive cell, and didn't keep that symmetry.", "The magnetic order is undecided, since the lowest states are too close to rank with confidence."]}, "run_times": {"this_property": ["HSE06 single point with band energies (36 atoms, 3×3×3 k-mesh, bands at 7 k-points, spin-polarised): 3.1 min on 32 vCPUs (AMD EPYC)."]}}